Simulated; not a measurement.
{"formula": "Sr4MgFe2O6S2", "space_group": "P-4m2", "property": "lattice thermal conductivity", "of": {"temperature_K": 600}, "method": {"name": "the phonons' Boltzmann equation with three-phonon, four-phonon and isotope scattering but none by spins, and wave-like tunnelling between branches, on forces from r²SCAN", "program": "The DFT code, phono3py 4.13 and FourPhonon 1.3, with our own scripts for the force constants", "known_error": "In our test of r²SCAN near 300 K on 7 crystals with such strongly damped phonons, it was typically a factor of 1.4 from the measured value, and mostly too low. None of those was a metal or a magnet, or held hydrogen."}, "notes": ["The crystal is taken as perfectly ordered, and any mixing of its elements on one kind of site, as in a solid solution, would usually lower the conductivity, and greatly if their masses differ widely.", "The conductivity is a mean over directions, for the perfect lattice as it is at 0 K, whether or not that survives to this temperature.", "The force constants were fitted to the forces in 48 randomly displaced supercells, with Born charges found by perturbation theory with PBEsol+U, on the crystal as relaxed in that, with a U of 3.5 eV on Fe.", "The strongest bonds set the cubic forces' share, which says little of a loosely held atom.", "The carriers' medians are weighted by the heat that each mode carries, and that of the free path needn't be the product of the other two. These medians follow whichever modes still carry the heat, so more scattering can raise them.", "The carriers' speed along a direction is only its part that way, and the figures that name no direction are of the mean.", "Branches are counted from the lowest at each wavevector.", "The phonons' mesh has 507 wavevectors, and a listed mode's share of the heat is that of all its equivalent wavevectors together. The modes nearest Γ also stand for the longer waves that the mesh misses, so their shares, and those of the lowest frequencies, depend on the mesh.", "Tunnelling between branches is in the conductivity, and is left out of the shares of the heat and of the medians.", "An element's sites are numbered in the order in which the structure lists them.", "The heat capacity and the diffusivity too are the vibrations' alone.", "Wavevectors q are in the reciprocal axes of the conventional cell.", "The remaining notes are on the crystal's structure and ground state.", "r²SCAN can choose the wrong magnetic order, or give one to a crystal that really has none."], "caution": "Some of these results are doubtful; see the notes after them.", "structure": {"cell": {"a": 3.877, "c": 16.111}, "sites": [["Sr", "2g", 0, 0.5, 0.192], ["Sr", "2g", 0, 0.5, 0.4141], ["Mg", "1a", 0, 0, 0], ["Fe", "2g", 0, 0.5, 0.6849], ["O", "2e", 0, 0, 0.2932], ["O", "2f", 0.5, 0.5, 0.2942], ["O", "2g", 0, 0.5, 0.567], ["S", "2g", 0, 0.5, 0.9037]], "relaxed_in": "r²SCAN", "starting_structure": "a calculated one from the Materials Project"}, "values": {"conductivity_W_per_m_K": 2.4, "conductivity_by_axis_W_per_m_K": {"a": 3.0, "b": 3.0, "c": 1.3}, "isotopically_pure_conductivity_W_per_m_K": 2.4, "conductivity_in_100_nm_grains_W_per_m_K": 2.1, "conductivity_by_axis_within_one_100_nm_grain_W_per_m_K": {"a": 2.6, "b": 2.6, "c": 1.0}, "frequency_below_which_heat_is_carried_in_100_nm_grains_cm-1": {"50%": 85, "90%": 350}, "percent_of_heat_by_the_lowest_three_branches_in_100_nm_grains": 47, "lattice_thermal_diffusivity_mm2_per_s": 0.98, "isochoric_heat_capacity_MJ_per_m3_K": 2.46, "heat_carriers": {"median_free_path_nm": 11, "median_speed_km_per_s": 2.7, "median_lifetime_ps": 3.5, "percent_of_heat_capacity_that_carries_half_the_heat": 1.2}, "heat_carriers_along_the_best_direction": {"median_speed_km_per_s": 2.2, "median_lifetime_ps": 2.9, "percent_of_heat_capacity_that_carries_half_the_heat": 1.0}, "heat_carriers_along_the_worst_direction": {"median_speed_km_per_s": 2.1, "median_lifetime_ps": 10, "percent_of_heat_capacity_that_carries_half_the_heat": 0.07}, "frequency_below_which_heat_is_carried_cm-1": {"50%": 69, "90%": 323}, "percent_of_heat_by_frequency_cm-1": {"0 to 50": 34, "50 to 100": 33, "100 to 150": 11, "150 to 200": 5, "200 to 250": 2, "250 to 300": 4, "300 to 350": 3, "350 to 400": 2, "400 to 450": 2, "over 450": 4}, "percent_of_heat_by_branch": {"1": 21, "2": 18, "3": 15, "4": 5, "5": 9, "6": 2, "7 to 45": 30}, "modes_that_carry_the_most_heat": [{"branch": 3, "at": "q = (1/13, 0, 0)", "equivalent_wavevectors": 4, "frequency_cm-1": 39, "speed_km_per_s": 5.7, "lifetime_ps": 14, "percent_of_heat": 5.8}, {"branch": 1, "at": "q = (1/13, 0, 1/3)", "equivalent_wavevectors": 8, "frequency_cm-1": 30, "speed_km_per_s": 2.8, "lifetime_ps": 19, "percent_of_heat": 3.4}, {"branch": 3, "at": "q = (0, 0, 1/3)", "equivalent_wavevectors": 2, "frequency_cm-1": 36, "speed_km_per_s": 4.5, "lifetime_ps": 24, "percent_of_heat": 3.4}, {"branch": 5, "at": "q = (1/13, 0, 1/3)", "equivalent_wavevectors": 8, "frequency_cm-1": 61, "speed_km_per_s": 3.8, "lifetime_ps": 8.3, "percent_of_heat": 2.8}, {"branch": 1, "at": "q = (1/13, 0, 0)", "equivalent_wavevectors": 4, "frequency_cm-1": 22, "speed_km_per_s": 3.4, "lifetime_ps": 18, "percent_of_heat": 2.6}, {"branch": 2, "at": "q = (1/13, 0, 0)", "equivalent_wavevectors": 4, "frequency_cm-1": 25, "speed_km_per_s": 3.7, "lifetime_ps": 15, "percent_of_heat": 2.6}, {"branch": 5, "at": "q = (1/13, 1/13, 1/3)", "equivalent_wavevectors": 8, "frequency_cm-1": 72, "speed_km_per_s": 4.8, "lifetime_ps": 4.9, "percent_of_heat": 2.2}, {"branch": 2, "at": "q = (1/13, 0, 1/3)", "equivalent_wavevectors": 8, "frequency_cm-1": 34, "speed_km_per_s": 3.5, "lifetime_ps": 8.0, "percent_of_heat": 2.2}], "heat_capacity_weighted_anharmonic_linewidth_percent_of_frequency": 5.4, "cubic_forces_at_classical_thermal_displacements_percent_of_harmonic": 23, "four_phonon_percent_of_heat_carrying_phonons_scattering": 12, "tunnelling_percent_of_conductivity": 20}, "ground_state": {"method": "r²SCAN", "program": "dft", "energy_above_hull_meV_per_atom": 84, "magnetic_order": "antiferromagnetic"}, "notes_on_the_results": {"notes": ["The forces are those of the antiferromagnetic state that was calculated, at 0 K. Its spins then have less symmetry than the crystal, so the fit averages the force constants over their domains, and misses the harmonic forces by 0.9%. Heat that the spins carry is left out, and so is their scattering of phonons. That scattering would lower the lattice's part, above all where the spins are disordered. In our test at 300 K, MnF₂, MnO and MnTe, and NiO and Fe₂O₃ with a U, came out at 0.7 to 1.4 times their measured conductivities, but Cr₂O₃ at 3.4 times.", "The conductivity would be 13% higher without four-phonon scattering, and 1% lower in the relaxation-time approximation.", "Our own correction for the longest sound waves, which phono3py's mesh samples poorly, gives 10% of the conductivity.", "The grains' walls are taken to scatter every phonon. The conductivity in grains includes 0.48 W/(m K) of tunnelling, which was calculated again with the walls' scattering added to the modes' widths. The values by axis within one grain include tunnelling.", "Tunnelling isn't calculated again for the mean values without four-phonon scattering and with one isotope of each element, but is held at 0.48 W/(m K).", "By the fitted force constants, the lowest optical mode at Γ is 59 cm⁻¹, moving the atoms mostly perpendicular to c, with 63% of its kinetic energy on Sr (40% on Sr1 and 22% on Sr2), 20% on Fe and 14% on O; and the lowest mode of the waves that double the cell, at Z, is 30 cm⁻¹, moving the atoms mostly perpendicular to c, with 61% of its kinetic energy on Sr (38% on Sr2 and 23% on Sr1), 21% on Fe and 17% on O. Under 40 cm⁻¹ the fit can be off by tens of cm⁻¹, and can hide a weak instability. A mode can be low because its atoms are heavy, so these shares needn't show which atom is held most loosely.", "At 600 K its phonons are strongly damped. Heat then also shifts their frequencies, which is left out, and can change the value by a third or more.", "A separate calculation of its harmonic spectrum, by frozen waves, found no imaginary mode at its own wavevectors.", "The remaining notes are on the crystal's structure and ground state.", "Learned potentials relaxed some other structures of this formula and put them higher, and DFT didn't calculate them, so one may still be lower.", "Without a U, the gap in r²SCAN of a compound with moments on an open d shell can be several times too narrow."]}, "run_times": {"this_property": ["Drawing of randomly displaced supercells: 2 s on 4 vCPUs (AMD EPYC).", "r²SCAN single point, 52 runs (spin-polarised): from 32 s (90 atoms, 3 k-points) to 4.4 min (150 atoms, 2×2×2 k-mesh) on 16 vCPUs, summing to 74 min.", "PBEsol+U single point (30 atoms, 18 k-points, spin-polarised): 70 s on 4 vCPUs (Intel Xeon).", "PBEsol+U single point (30 atoms, 100 k-points, spin-polarised): 28 s on 16 vCPUs (Intel Xeon).", "PBEsol+U relaxation (30 atoms, 18 k-points, spin-polarised, 6 steps): 30 s on 16 vCPUs (Intel Xeon).", "PBEsol+U single point with band energies, 2 runs (30 atoms, 100 k-points, spin-polarised): 57 s (bands at 39 k-points) and 58 s (bands at 12 k-points) on 16 vCPUs (Intel Xeon).", "PBEsol+U DFPT permittivity and Born charges with their ground state (30 atoms, 32 k-points, further k-points of its own for the field's response, spin-polarised): 67 s on 16 vCPUs (Intel Xeon).", "phono3py and FourPhonon, phonon Boltzmann transport with three-phonon scattering and randomly sampled four-phonon processes, after a fit of force constants to given forces (15 atoms, 507 three-phonon q-points): 4.7 min on 16 vCPUs (AMD EPYC).", "Together these used 22 vCPU-hours."]}}